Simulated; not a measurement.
{"material": "amorphous SiO₂/largely crystalline HfO₂ with an oxide layer of Ba", "family": "dipole layers between amorphous silica and largely crystalline hafnia", "design": {"dopant": "Ba", "codopant": null, "share": 50}, "added_cations_1e14_per_cm2": {"Ba": 7.26}, "method": "Learned potentials made this structure. NEP89 quenched the two films, and PET-MAD relaxed them, and then, with every mass set to 25 u, melted the middle of the stack at 5000 K, held it at 3200 K for 4.5 ps, cooled it to 1400 K in 9 ps and then to 100 K, and relaxed it. r²SCAN at 500 eV (PAW, Γ point, dipole correction) then relaxed it for up to 12 steps, towards 0.12 eV/Å. Atoms tagged 0 stayed where the potentials put them, and those tagged 2 moved as one body. The undoped stacks' and crystalline oxides' values were calculated beforehand in the DFT code, with the same PAW files. A threshold shift is the vacuum step of a blank, which is the same stack with a layer of HfO₂, less this stack's.", "check_against_measurements": "This method missed its check: for six elements, differences between mean shifts were 0.32 V off, where 0.25 was allowed and predicting no change gives 0.44. That supports a large change's direction, and not its size. The other quantities are unchecked. No measured shift was compared for Ba.", "limits": "There is no silicon channel, gate metal or fixed charge, and the layer was put at the interface by hand. The potentials have no explicit long-range electrostatics. PET-MAD's energies favour large dipoles more than r²SCAN's do, so it probably exaggerates differences between layers. The slab's free faces can set its gap. The melt's height is fixed by an assumed volume for each oxide, which the added thickness mostly repeats.", "note": "This is one small glass. Its step scatters from glass to glass by 0.6 to 1.2 V, depending on the layer, so only the mean of many is a prediction. A state's shares are as the DFT code divides it among the atoms, and another division would give other shares.", "zero_of_the_shifts": "The blank only adds HfO₂ to HfO₂, which should shift nothing, yet its vacuum step lies 0.26 ± 0.05 V from that of the stack with no layer, for an unknown cause. So the zero of these shifts is unsure by about that much, and those from the blank were mostly more negative than the measured ones.", "threshold_shift_of_all_cells_V": {"mean": -1.329, "standard_error": 0.079, "cells": 126, "mean_from_the_stack_with_no_layer": -1.066}, "r2SCAN": {"vacuum_step_hafnia_less_silica_eV": 1.101, "slab_gap_eV": 2.819, "highest_filled_state_shares": {"O": 0.95, "Si": 0.0, "Hf": 0.05, "Ba": 0.0}, "lowest_empty_state_shares": {"O": 0.68, "Si": 0.28, "Hf": 0.0, "Ba": 0.05}, "threshold_shift_V": -2.524, "largest_force_left_eV_per_angstrom": 1.266, "dopants": {"Ba": {"effective_coordination_number": 5.0, "oxygen_bond_angstrom": 2.631, "share_of_its_oxygens_on_Si": 0.29, "share_of_its_oxygens_on_Hf": 0.77}}, "Si_O_Si_bridges": 44, "oxygens_on_one_Si": 8, "O_O_bonds": 0}, "structure_from_the_learned_potentials": {"cell_angstrom": [10.5, 10.5, 30.0], "elements": "O O Si O O O O O O Si Si O Si Si Si O O O Si O O O Si O O O Si Si O O Si O O O Si O Si O O Si O O O O O Si O Si O Si Si O O Si Si Si O O O O O Si O O O O Si Si O O O O Hf Hf O Hf O O Hf O Hf O O Hf Hf O Hf O Hf O O O O O O Hf O O O O O Hf O Hf O O Hf Hf O O Hf O O O O O O O O O Hf O O O O Hf O O Hf Hf Hf O O Hf O Hf Hf O O O O O Hf O Ba O O O Ba Ba O O Ba O O Ba Ba Ba O Ba", "tags": "1000010001111101010001000001111010010001110111011001110010010001001010101112121211112221212222111111221111212121222121221211221211112222222211221111111111111111", "positions_angstrom": [[4.858, 4.145, 10.197], [2.27, 1.735, 8.511], [4.449, 5.534, 6.313], [8.019, 7.15, 5.32], [8.524, 3.012, 6.545], [9.66, 6.013, 10.08], [5.318, 6.712, 5.572], [0.569, 9.319, 8.76], [6.514, 10.289, 7.811], [3.044, 0.88, 9.676], [2.824, 6.964, 12.029], [5.988, 8.307, 9.893], [1.538, 4.62, 13.594], [2.344, 1.803, 12.545], [6.81, 8.898, 8.628], [10.469, 5.133, 13.725], [5.598, 1.404, 5.948], [8.316, 9.133, 9.283], [6.651, 0.181, 6.212], [6.735, 7.722, 7.518], [9.37, 0.597, 7.964], [3.818, 2.592, 12.408], [8.494, 4.187, 7.658], [1.124, 5.967, 8.436], [9.398, 8.479, 7.011], [2.342, 7.92, 7.289], [1.857, 1.486, 6.923], [9.728, 4.34, 10.135], [4.547, 1.473, 10.228], [0.47, 3.193, 16.229], [9.03, 5.552, 14.449], [7.057, 4.287, 8.358], [2.276, 4.547, 17.82], [2.818, 5.676, 6.219], [5.484, 4.293, 8.702], [1.407, 3.141, 12.904], [4.62, 2.615, 6.445], [8.17, 0.663, 5.776], [8.886, 5.684, 7.241], [5.862, 7.311, 11.247], [1.975, 0.777, 13.679], [6.71, 5.847, 11.253], [1.88, 10.378, 6.691], [4.294, 6.878, 11.321], [0.825, 4.402, 10.522], [0.822, 5.994, 9.999], [4.791, 5.529, 7.908], [1.965, 3.773, 16.428], [6.357, 8.238, 12.427], [1.972, 9.331, 7.924], [1.638, 6.504, 6.969], [8.607, 3.844, 11.18], [2.693, 8.084, 13.119], [7.31, 4.499, 11.952], [9.27, 1.555, 6.641], [6.573, 7.714, 5.898], [1.653, 7.073, 10.838], [0.367, 1.914, 6.364], [4.869, 4.063, 5.713], [7.84, 4.79, 13.476], [4.868, 2.918, 8.047], [9.285, 6.987, 6.359], [3.149, 9.836, 8.916], [6.293, 3.147, 11.942], [9.59, 3.572, 8.686], [6.321, 9.27, 5.426], [4.827, 2.842, 11.176], [9.541, 9.507, 8.267], [2.163, 1.083, 11.043], [3.066, 2.214, 6.126], [2.506, 5.486, 12.653], [0.346, 6.641, 5.968], [6.84, 1.92, 19.414], [8.416, 4.839, 20.181], [6.225, 6.57, 16.517], [3.131, 0.676, 23.142], [1.56, 6.789, 19.683], [8.381, 9.768, 22.664], [4.659, 10.342, 20.439], [6.63, 7.362, 24.677], [9.577, 2.722, 17.697], [10.072, 0.886, 21.068], [10.096, 5.728, 21.091], [4.988, 10.392, 17.29], [10.131, 5.923, 23.154], [3.127, 4.549, 24.627], [8.384, 3.259, 24.25], [7.835, 3.54, 18.467], [4.882, 8.51, 24.248], [8.334, 0.873, 18.438], [1.382, 7.04, 22.861], [4.88, 1.794, 22.857], [4.882, 7.042, 22.859], [3.129, 9.8, 24.61], [8.29, 6.286, 18.798], [8.095, 6.819, 16.917], [2.164, 2.934, 19.953], [2.896, 0.475, 21.118], [3.728, 8.519, 20.382], [8.518, 8.69, 17.355], [10.13, 7.362, 24.676], [3.131, 5.923, 23.154], [7.043, 3.35, 20.784], [1.324, 4.862, 20.284], [0.925, 9.523, 19.649], [0.474, 1.392, 18.214], [6.63, 5.926, 23.151], [1.173, 1.05, 20.05], [10.135, 2.109, 24.67], [3.091, 2.567, 16.487], [8.381, 8.513, 24.248], [3.757, 9.067, 16.518], [8.386, 4.518, 22.671], [1.385, 1.793, 22.852], [1.377, 9.765, 22.663], [6.588, 0.458, 20.925], [6.633, 9.805, 24.62], [9.812, 10.312, 15.344], [4.886, 9.766, 22.664], [10.136, 4.552, 24.628], [1.859, 8.359, 20.828], [3.131, 2.106, 24.677], [6.57, 5.798, 20.953], [3.454, 0.619, 18.577], [4.877, 4.516, 22.671], [4.88, 3.259, 24.252], [8.393, 2.071, 16.118], [6.632, 4.552, 24.622], [3.626, 2.743, 18.518], [5.185, 4.339, 20.675], [8.261, 0.011, 16.525], [4.845, 2.25, 20.141], [8.38, 7.042, 22.859], [10.133, 0.674, 23.144], [6.631, 2.112, 24.673], [1.381, 8.509, 24.248], [6.631, 0.676, 23.145], [3.134, 7.36, 24.68], [10.13, 9.803, 24.619], [8.382, 1.793, 22.857], [9.149, 0.206, 12.386], [4.855, 4.406, 18.67], [1.384, 3.258, 24.25], [1.381, 4.514, 22.669], [7.092, 0.078, 11.537], [10.19, 3.953, 19.307], [8.864, 7.124, 14.666], [5.745, 9.552, 18.84], [0.033, 8.921, 13.265], [5.057, 8.026, 14.629], [2.248, 4.656, 15.053], [5.611, 1.855, 17.705], [9.681, 2.051, 13.912], [3.302, 5.374, 20.972], [6.408, 10.172, 15.823], [3.981, 6.869, 18.341], [6.327, 3.803, 16.25], [8.561, 9.129, 20.052], [8.77, 4.985, 15.948], [1.684, 0.154, 16.312]]}, "structure_after_r2SCAN": {"cell_angstrom": [10.5, 10.5, 30.0], "elements": "O O Si O O O O O O Si Si O Si Si Si O O O Si O O O Si O O O Si Si O O Si O O O Si O Si O O Si O O O O O Si O Si O Si Si O O Si Si Si O O O O O Si O O O O Si Si O O O O Hf Hf O Hf O O Hf O Hf O O Hf Hf O Hf O Hf O O O O O O Hf O O O O O Hf O Hf O O Hf Hf O O Hf O O O O O O O O O Hf O O O O Hf O O Hf Hf Hf O O Hf O Hf Hf O O O O O Hf O Ba O O O Ba Ba O O Ba O O Ba Ba Ba O Ba", "tags": "1000010001111101010001000001111010010001110111011001110010010001001010101112121211112221212222111111221111212121222121221211221211112222222211221111111111111111", "positions_angstrom": [[4.811, 4.121, 10.169], [2.27, 1.735, 8.511], [4.449, 5.534, 6.313], [8.019, 7.15, 5.32], [8.524, 3.012, 6.545], [9.84, 5.953, 10.235], [5.318, 6.712, 5.572], [0.569, 9.319, 8.76], [6.514, 10.289, 7.811], [3.048, 0.859, 9.659], [2.878, 6.945, 12.169], [5.988, 8.189, 9.863], [1.51, 4.486, 13.574], [2.467, 1.774, 12.514], [6.81, 8.898, 8.628], [10.444, 5.019, 13.52], [5.598, 1.404, 5.948], [8.333, 9.077, 9.252], [6.651, 0.181, 6.212], [6.735, 7.722, 7.518], [9.37, 0.597, 7.964], [3.937, 2.548, 12.342], [8.494, 4.187, 7.658], [1.124, 5.967, 8.436], [9.398, 8.479, 7.011], [2.342, 7.92, 7.289], [1.857, 1.486, 6.923], [9.856, 4.275, 10.138], [4.556, 1.4, 10.145], [0.52, 2.536, 16.088], [8.996, 5.162, 14.306], [7.057, 4.287, 8.358], [2.113, 4.028, 17.71], [2.818, 5.676, 6.219], [5.484, 4.293, 8.702], [1.452, 3.051, 12.797], [4.62, 2.615, 6.445], [8.17, 0.663, 5.776], [8.886, 5.684, 7.241], [6.013, 7.224, 11.227], [2.282, 0.727, 13.653], [6.778, 5.69, 11.124], [1.88, 10.378, 6.691], [4.46, 6.856, 11.634], [0.978, 4.263, 10.395], [0.996, 5.883, 10.02], [4.791, 5.529, 7.908], [1.941, 3.261, 16.309], [6.76, 8.014, 12.367], [1.972, 9.331, 7.924], [1.638, 6.504, 6.969], [8.736, 3.731, 11.136], [2.57, 8.108, 13.155], [7.358, 4.301, 11.795], [9.27, 1.555, 6.641], [6.573, 7.714, 5.898], [1.9, 6.924, 10.803], [0.367, 1.914, 6.364], [4.869, 4.063, 5.713], [7.768, 4.476, 13.359], [4.868, 2.918, 8.047], [9.285, 6.987, 6.359], [3.149, 9.836, 8.916], [6.374, 2.975, 11.69], [9.59, 3.572, 8.686], [6.321, 9.27, 5.426], [4.878, 2.751, 11.054], [9.541, 9.507, 8.267], [2.183, 1.069, 11.02], [3.066, 2.214, 6.126], [2.545, 5.463, 12.811], [0.346, 6.641, 5.968], [6.968, 0.99, 19.148], [8.581, 3.881, 20.034], [6.365, 5.754, 16.526], [3.332, -0.273, 22.894], [1.72, 5.993, 19.614], [8.582, 8.818, 22.415], [4.933, 9.384, 20.312], [6.831, 6.413, 24.428], [9.729, 1.839, 17.523], [10.314, -0.058, 20.786], [10.266, 4.782, 20.843], [5.068, 9.559, 16.988], [10.332, 4.974, 22.905], [3.328, 3.6, 24.378], [8.585, 2.31, 24.001], [7.949, 2.67, 18.253], [5.083, 7.561, 23.999], [8.479, 0.024, 18.136], [1.583, 6.09, 22.612], [5.081, 0.845, 22.608], [5.082, 6.092, 22.61], [3.33, 8.85, 24.362], [8.522, 5.436, 18.688], [8.23, 6.066, 16.898], [2.346, 2.033, 19.564], [3.088, -0.509, 20.787], [4.009, 7.584, 20.129], [8.563, 7.959, 17.154], [10.33, 6.412, 24.428], [3.332, 4.973, 22.905], [7.169, 2.364, 20.561], [1.495, 4.007, 19.999], [1.181, 8.641, 19.327], [0.606, 0.446, 17.838], [6.831, 4.977, 22.902], [1.352, 0.157, 19.675], [10.336, 1.16, 24.421], [3.191, 2.23, 16.251], [8.582, 7.564, 24.0], [4.018, 8.106, 16.161], [8.587, 3.569, 22.422], [1.586, 0.844, 22.603], [1.578, 8.816, 22.414], [6.842, -0.463, 20.711], [6.834, 8.856, 24.371], [9.872, 9.526, 14.975], [5.087, 8.817, 22.416], [10.337, 3.602, 24.379], [2.118, 7.598, 20.623], [3.332, 1.157, 24.428], [6.717, 4.822, 20.705], [3.433, -0.182, 17.91], [5.078, 3.566, 22.422], [5.081, 2.309, 24.003], [8.498, 1.304, 15.865], [6.832, 3.603, 24.373], [3.788, 1.822, 18.171], [5.326, 3.392, 20.43], [8.363, -0.746, 16.193], [4.982, 1.203, 19.804], [8.581, 6.093, 22.61], [10.334, -0.275, 22.895], [6.832, 1.163, 24.424], [1.582, 7.56, 23.999], [6.832, -0.273, 22.896], [3.334, 6.41, 24.431], [10.331, 8.854, 24.37], [8.583, 0.844, 22.608], [8.44, 0.084, 12.594], [4.955, 3.512, 18.427], [1.585, 2.309, 24.001], [1.582, 3.565, 22.42], [6.274, -0.081, 12.87], [10.307, 2.908, 19.187], [8.576, 6.674, 14.58], [5.894, 8.868, 18.571], [-0.953, 8.389, 12.724], [5.523, 7.019, 14.506], [2.057, 4.353, 15.074], [5.745, 1.008, 17.351], [9.839, 1.567, 13.802], [3.468, 4.407, 20.709], [6.499, 9.485, 15.397], [4.002, 5.989, 18.097], [6.484, 3.095, 16.184], [8.862, 8.314, 19.838], [8.937, 4.426, 15.724], [1.828, -0.814, 15.737]]}, "run_times": ["melt and quench of 2 cells with the learned potential PET-MAD, 64 runs (160 atoms): 2,282 to 7,462 s each on 4 vCPUs (AMD EPYC, Intel Xeon).", "r²SCAN relaxation, 126 runs (160 atoms): 100 to 864 s each on 16 vCPUs (AMD EPYC, Intel Xeon).", "HSE06 single point, 4 runs (160 atoms): 441 to 710 s each on 16 vCPUs (AMD EPYC, Intel Xeon)."]}